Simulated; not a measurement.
{"formula": "CsRbCa2Bi2", "space_group": "P4mm", "property": "effective masses", "method": {"name": "r²SCAN+rVV10 without spin–orbit coupling or phonons, as the bare bands' conductivity masses, averaged over each edge's carriers at 300 K", "program": "The DFT code and BoltzTraP2 26.3.1"}, "notes": ["A carrier's mass is the harmonic mean over directions.", "The distance to the next band is the least at one k-point, among the states within 0.1 eV of the edge.", "Spin–orbit coupling on its heavy atoms can change the masses markedly.", "Coordinates of k are in the reciprocal axes of the conventional cell.", "The remaining notes are on the crystal's structure and ground state.", "Without spin–orbit coupling, the gap in r²SCAN+rVV10 of a compound of Pb, Bi or Po can be far wider than the real one, as it is in PbTe and Bi₂Te₃.", "With spin–orbit coupling a gap in r²SCAN+rVV10 is usually too narrow, so it needn't be nearer the real one than the gap without."], "caution": "Some of these results are doubtful; see the notes after them.", "structure": {"cell": {"a": 5.454, "c": 8.739}, "sites": [["Cs", "1a", 0, 0, 0], ["Rb", "1b", 0.5, 0.5, 0.2725], ["Ca", "2c", 0.5, 0, 0.6345], ["Bi", "1a", 0, 0, 0.4396], ["Bi", "1b", 0.5, 0.5, 0.8306]], "relaxed_in": "r²SCAN+rVV10", "starting_structure": "a calculated one from the Open Quantum Materials Database"}, "values": {"electron_mass_mₑ": 0.2, "electron_masses_by_direction_mₑ": {"in the ab plane": 0.18, "along c": 0.23}, "electron_density_of_states_mass_mₑ": 0.19, "effective_density_of_conduction_states_at_300_K_per_cm3": 2.1e+18, "conduction_bottom_at": "Γ", "distance_to_the_next_conduction_band_eV": 0.7, "hole_mass_mₑ": 3.1, "hole_masses_by_direction_mₑ": {"in the ab plane": 2.3, "along c": 14}, "hole_density_of_states_mass_mₑ": 9.0, "effective_density_of_valence_states_at_300_K_per_cm3": 6.8e+20, "valence_top_at": "near k = (0.21, 0.21, 0)", "distance_to_the_next_valence_band_eV": 0.0}, "ground_state": {"method": "r²SCAN+rVV10", "program": "dft", "energy_above_hull_meV_per_atom": 3, "magnetic_order": "none"}, "notes_on_the_results": {"on_the_method": {"known_error": "We have no test on bands as narrow as its holes', whose masses depend strongly on the functional, and whose real carriers often hop as small polarons."}}, "run_times": {"this_property": ["r²SCAN+rVV10 single point with band energies, 2 runs (6 atoms, 36 k-points): 15 s (bands at 30 k-points) and 30 s (bands at 64 k-points) on 4 vCPUs (Intel Xeon).", "r²SCAN+rVV10 single point with band energies, 4 runs (6 atoms, 36 k-points): from 14 s (bands at 255 k-points) to 23 s (bands at 320 k-points) on 16 vCPUs (Intel Xeon), summing to 71 s.", "BoltzTraP2, band interpolation and Boltzmann transport (6 atoms, 6 bands, 479 irreducible k-points): 11 s on 4 vCPUs (AMD EPYC).", "Together these used 23 vCPU-minutes."]}}